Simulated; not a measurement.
{"formula": "CaAl2S4", "space_group": "Fddd", "property": "vacancy", "of": {"defect": "Ca vacancy", "site": ["Ca", "8b", 0.125, 0.125, 0.625], "charge": 0}, "method": {"name": "r²SCAN supercell, relaxed in a fixed cell", "program": "dft", "known_error": "In 25 pure metals the vacancy's energy was 0.3 eV from the measured one on average and up to 1.1 eV off, and five vacancies other than O's in compounds with a gap were 0.2 to 1.1 eV too low; no alloy or metallic compound was checked, and of magnetic compounds only two oxides, whose O vacancies were 0.3 and 0.9 eV too high."}, "notes": ["It is in a supercell of 112 atoms that repeats every 12.1 Å.", "In the compound the chemical potential of Ca is at most its element's, and wherever it is lower, the vacancy costs less by as much.", "Only the neutral defect was calculated, though in a crystal with a gap a charged one may cost less.", "An element's sites are numbered in the order in which the structure lists them.", "The remaining notes are on the crystal's structure and ground state.", "The gap in r²SCAN is typically 20 to 30% too narrow, by our tests."], "structure": {"origin_choice": 2, "cell": {"a": 12.084, "b": 20.072, "c": 20.233}, "sites": [["Ca", "8a", 0.125, 0.125, 0.125], ["Ca", "8b", 0.125, 0.125, 0.625], ["Ca", "16g", 0.125, 0.125, 0.3731], ["Al", "32h", 0.0841, 0.3038, 0.2499], ["Al", "32h", 0.1228, 0.2615, 0.7505], ["S", "32h", 0.001, 0.0002, 0.9155], ["S", "32h", 0.0011, 0.2503, 0.6661], ["S", "32h", 0.004, 0.3445, 0.4988], ["S", "32h", 0.0146, 0.079, 0.7509]], "relaxed_in": "r²SCAN", "starting_structure": "a calculated one from the Materials Project"}, "values": {"formation_energy_with_its_atom_put_in_its_element_eV": 7.56, "element_as": "fcc Ca (space group Fm-3m)", "change_of_net_moment_muB": 0.0}, "ground_state": {"method": "r²SCAN", "program": "dft", "energy_above_hull_meV_per_atom": 0, "magnetic_order": "none"}, "notes_on_the_results": {"notes": ["Of the sites that DFT relaxed, the cheapest is Ca2. With no atom moved, it would take 8.48 eV in a run without spin, and perhaps far less with spin.", "Relaxing moves the nearest atoms: 8 S by 0.06 Å outwards on average. That counts only the distance from the site, and the whole move is up to 0.75 Å. The distances that shorten by 0.4 Å or more, to under 3.6 Å, are 1 S–S from 3.42 to 2.11 Å, 2 Al–S from 3.71 to 2.42 Å and 2 Al–S from 3.71 to 3.16 Å. Further out, 2 Al move by 1.2 Å.", "The crystal's gap in r²SCAN is 3.88 eV, and the vacancy leaves 2.0 electrons in it, about 0.5 eV above the valence band, and 2.0 empty states in it, about 3.4 eV above the valence band. Further filled levels lie up to about 0.1 eV above the valence band.", "A learned potential (PET-OMat) gave DFT its first guesses, and found no other low minimum by pushing the atoms around this vacancy. 12 further starting structures for DFT had a new bond between two of the vacancy's anions. One of those gave the lowest form. Also relaxed: Ca2 from a starting structure with bonded anions, 0.11 eV higher (its largest move is S's 1.52 Å and its shortest new contact is S–S at 2.14 Å); Ca3 from a starting structure with bonded anions, 0.19 eV higher (its largest move is Al's 1.12 Å and its shortest new contact is S–S at 2.11 Å); Ca1 from a starting structure with bonded anions, 0.65 eV higher (its largest move is S's 0.70 Å and its shortest new contact is S–S at 2.11 Å); Ca2 from its first guess, 0.66 eV higher; Ca3 from its first guess, 0.73 eV higher; Ca1 from its first guess, 0.80 eV higher; Ca3 from a starting structure with bonded anions, 0.90 eV higher; Ca1 from a starting structure with bonded anions, 0.94 eV higher; Ca1 from a starting structure with bonded anions, 0.97 eV higher; Ca2 from a starting structure with bonded anions, 1.41 eV higher; Ca3 from a starting structure with bonded anions, 1.45 eV higher; Ca2 from a starting structure with bonded anions, 1.49 eV higher; and 2 more."]}, "run_times": {"this_property": ["The learned potential PET-OMat, relaxations of a supercell with a vacancy (111 atoms, 3 defect positions): 83 s on 16 vCPUs (AMD EPYC).", "r²SCAN relaxation in a fixed cell, 18 runs (2 k-points): from 23 s (111 atoms, 4 steps) to 55 s (111 atoms, spin-polarised, 8 steps) on 16 vCPUs (AMD EPYC), summing to 10 min.", "r²SCAN single point, 38 runs: from 12 s (56 atoms, 16 k-points) to 50 s (111 atoms, 8 k-points) on 16 vCPUs (AMD EPYC), summing to 19 min.", "r²SCAN single point (56 atoms, 4 k-points): 23 s on 4 vCPUs (AMD EPYC).", "Together these used 8.1 vCPU-hours.", "Its runs, timed or not, include those on the perfect crystal, but not any shared ones behind its element's energy."]}}